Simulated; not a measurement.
{"title": "First ligand exchange, on hydroxylated monoclinic HfO₂(001), with 7.6 bridging OH per nm²: Hf(NMe₂)₄ binds at O–H and loses NMe₂ as HNMe₂", "sort": "first ligand exchange", "process": "Steps of this sort occur in a precursor's half-cycle of atomic layer deposition. These molecules and this surface are one of many combinations that were calculated for comparison, and need not be a working process.", "equation": "O–H* + Hf(NMe₂)₄ → O–Hf(NMe₂)₃* + HNMe₂", "notation": "A star marks what is bound to the surface. NMe₂ is dimethylamido.", "surface": "hydroxylated monoclinic HfO₂(001), with 7.6 bridging OH per nm²", "molecules": ["Hf(NMe₂)₄, tetrakis(dimethylamido)hafnium (TDMAH)", "HNMe₂, dimethylamine"], "series": [{"series": "on several surfaces: Hf(NMe₂)₄ binds at X–H and loses NMe₂ as HNMe₂", "what_changes": "the surface", "here": "hydroxylated monoclinic HfO₂(001), with 7.6 bridging OH per nm²"}, {"series": "on hydroxylated monoclinic HfO₂(001), with 7.6 bridging OH per nm²: M(NMe₂)₄ binds at O–H and loses NMe₂ as HNMe₂", "what_changes": "the central atom M", "here": "Hf"}, {"series": "on hydroxylated monoclinic HfO₂(001), with 7.6 bridging OH per nm²: HfL₄ binds at O–H and loses L as HL", "what_changes": "the ligand L", "here": "NMe₂"}, {"series": "on hydroxylated monoclinic HfO₂(001), with 7.6 bridging OH per nm²: Hf(NMe₂)₄ loses one NMe₂ after another, the first as it arrives from the gas", "what_changes": "the number of ligands already lost", "here": 0}], "method": {"slab": "The slab was cut from the bulk crystal, with 4 trilayers, of which the lowest is held. Water was split on it, at places that were sought with the learned potential PET-MAD and ranked in r²SCAN+rVV10. Its back has the same ending, which is held too. The cell has r²SCAN+rVV10's own lattice constants. For this record DFT relaxed all but the 36 held atoms of the slab's 120 (Hf₃₂H₁₆O₇₂), in a periodic cell of 10.18 by 10.37 Å at 90° (1.06 nm²) that is 32.5 Å high.", "dft": "Plane-wave PAW DFT in our DFT code, with a cutoff of 540 eV (around which the plane waves fade out), the Γ point alone, Gaussian smearing of 0.01 eV and a dipole correction. Each gas is one molecule in a box, at the same cutoff. Structures were converged on r²SCAN+rVV10's own forces, to 0.03 eV/Å unless a doubt says otherwise, by our optimiser, in which a learned potential only chooses the next point. Each energy is then a single point with a search for lower electronic states, magnetic ones included. The values in HSE06-D3(BJ), rev-vdW-DF2, RPBE and ωB97M-V are such single points on r²SCAN+rVV10's structures, and not those methods' own minima or saddles. RPBE has no dispersion term, so can put a state that dispersion binds, as it does a large adsorbed molecule, far too high.", "search": "Paths were searched with the potential PET-MAD (PET-MAD-S 1.6, learned from r²SCAN without spin), with D3(BJ) added. From 28 choices of reacting atoms it relaxed 224 poses with the bonds half made, tried to climb from 37 of them to saddles, and drove the bonds from 20 other starts, and found 31 paths, repeats included. The choices were of these sorts: at an OH bonded to two Hf, with that group's own hydrogen; at an OH bonded to two Hf, with the proton of a neighbour, an OH bonded to two Hf; at an O atom bonded to two Hf, with the proton of a neighbour, an OH bonded to two Hf; at an OH bonded to two Hf, with that group's own hydrogen, from a start that also touches an OH bonded to two Hf; at an OH bonded to two Hf, with that group's own hydrogen, from a start that also touches an O atom bonded to two Hf. A second learned potential made 192 further searches for saddles and relaxed 200 poses of the adsorbed gas. The path that is given began as the second potential's proposal. 8 of the lowest paths were then tried in DFT. The record gives one that runs downhill from the gas if there is one, and otherwise the lowest, preferring those without side reactions. Each saddle has a negative curvature in DFT, and was followed down on both sides. A lower path, or another reaction altogether, may exist. Any barrier between the gas and the path's start wasn't searched for in DFT.", "zero_point_terms": "They are harmonic, from the vibrations of 20 atoms at and around the reacting bonds, with all the others held. Each is for r²SCAN+rVV10's own states, and needn't suit a method whose value is between others. None is given for a value whose free molecule isn't wholly among those atoms.", "warnings": "The optimiser's points go through the program's interface for dynamics, which can warn of a trajectory's energy whenever the search jumps to an unrelated structure. A real change of electronic state at a given structure shows against its single point, and is then listed as a doubt."}, "known_errors": ["This sort of step missed our check against measurements. Against 4 measured apparent activation energies, of silanes with silica's OH and of water with Al–CH₃, with zero-point terms added, r²SCAN+rVV10 was off by 0.27 eV on average (31% of their mean size), and too low in 2. On the same structures the error was 0.26 eV (30%) in HSE06-D3(BJ), 0.28 eV (33%) in rev-vdW-DF2, 0.48 eV (56%) in RPBE. Of 5 differences over 0.3 eV between those cases, r²SCAN+rVV10 had the right sign in 3, and was off by 0.45 eV (55%) on average. One reference was measured in supercritical CO₂, and one is our slope through two measured rates. No barrier of a metal precursor, or on a nitride, was checked. As a rough test of energies, one molecule's ligand exchanges in r²SCAN+rVV10 released this share of a whole cycle's measured heat, which includes the film's condensation: 72% for Al₂O₃.", "In 97 random steps of this kind, searched with one potential, a second search with twice the tries found a path more than 0.1 eV lower, or one with no barrier, in 16, where barriers averaged 0.9 eV. Three slower ones hadn't ended, and neither search can find a mechanism that wasn't among its routes.", "On our structures, mostly of non-metals, VASP's single points repeated 133 of r²SCAN+rVV10's barriers to 0.008 eV on average (1% of their mean size), and 159 reaction energies to 0.012 eV (1%). A finer k-mesh moved such values by under 0.01 eV on average (under 1%), and by 0.17 eV at most.", "Energies are electronic ones, extrapolated to no smearing, with no zero-point, thermal or entropy terms and no spin–orbit coupling. They hold for this slab and coverage, and the slab's size wasn't varied for this case."], "doubts": ["Some of these results are doubtful; see the notes after them."], "reacting_bonds": {"site_and_mechanism": "at an O atom bonded to two Hf, with the proton of a neighbour, an OH bonded to two Hf", "bonds_to_form": ["H112–N123", "Hf121–O106"], "bonds_to_break": ["O104–H112"], "bonds_free_to_break_or_stay": ["Hf121–N123"]}, "outcome": "One saddle was found on the path. The path's largest rise is from the path's end to the products apart.", "values": [{"quantity": "barrier", "definition": "The energy of the saddle less that of the adsorbed complex. The path itself starts 0.10 eV above the latter, and no barrier between those two was calculated. In RPBE, another of the path's saddles or minima gives a larger value, which is the one given.", "eV": {"r²SCAN+rVV10": 0.1, "HSE06-D3(BJ)": 0.13, "rev-vdW-DF2": 0.02, "RPBE": 0.06, "ωB97M-V": 0.24}, "agreement": "The slab's 4 methods with dispersion span 0.22 eV.", "zero_point_term_to_add_eV": {"r²SCAN+rVV10": -0.05}}, {"quantity": "saddle's energy from the gas", "definition": "The energy of the saddle less that of the reactants apart. It's negative where the saddle lies below the gas's level.", "eV": {"r²SCAN+rVV10": -2.31, "HSE06-D3(BJ)": -2.37, "rev-vdW-DF2": -1.72, "RPBE": 1.36, "ωB97M-V": -2.51}, "agreement": "The slab's 4 methods with dispersion agree on the sign, and span 0.79 eV, or 34% of r²SCAN+rVV10's value. RPBE, without dispersion, has the opposite sign to r²SCAN+rVV10."}, {"quantity": "reverse barrier", "definition": "The energy of the saddle less that of the path's end.", "eV": {"r²SCAN+rVV10": 0.34, "HSE06-D3(BJ)": 0.31, "rev-vdW-DF2": 0.35, "RPBE": 0.4, "ωB97M-V": 0.4}, "agreement": "The slab's 4 methods with dispersion span 0.09 eV, or 26% of r²SCAN+rVV10's value.", "zero_point_term_to_add_eV": {"r²SCAN+rVV10": -0.12}}, {"quantity": "largest rise", "definition": "Each method's own largest rise from one state to a later one, between the reactants and the products, among the states that it calculated. In r²SCAN+rVV10 it's from the path's end to the products apart.", "eV": {"r²SCAN+rVV10": 0.3, "HSE06-D3(BJ)": 0.17, "rev-vdW-DF2": 0.16, "RPBE": 1.6, "ωB97M-V": 0.31}, "agreement": "The slab's 4 methods with dispersion span 0.15 eV, or 50% of r²SCAN+rVV10's value.", "zero_point_term_to_add_eV": {"r²SCAN+rVV10": -0.09}}, {"quantity": "adsorption energy", "definition": "The energy of the adsorbed complex less that of the reactants apart. It's negative where the gas binds, before it reacts. Only places near the reacting sites were searched.", "eV": {"r²SCAN+rVV10": -2.41, "HSE06-D3(BJ)": -2.5, "rev-vdW-DF2": -1.74, "RPBE": 1.6, "ωB97M-V": -2.74}, "agreement": "The slab's 4 methods with dispersion agree on the sign, and span 1.00 eV, or 41% of r²SCAN+rVV10's value. RPBE, without dispersion, has the opposite sign to r²SCAN+rVV10."}, {"quantity": "reaction energy", "definition": "The energy of the products apart less that of the reactants apart. It's negative where the step releases energy. The surface after was relaxed from this path's end, and may not be in its lowest form.", "eV": {"r²SCAN+rVV10": -2.35, "HSE06-D3(BJ)": -2.51, "rev-vdW-DF2": -1.9, "RPBE": 0.05, "ωB97M-V": -2.6}, "agreement": "The slab's 4 methods with dispersion agree on the sign, and span 0.70 eV, or 30% of r²SCAN+rVV10's value. RPBE, without dispersion, has the opposite sign to r²SCAN+rVV10."}, {"quantity": "reaction energy to the lowest product found", "definition": "The same equation's energy, to the lowest product of a separate search over sites and conformers, which a learned potential proposed and DFT relaxed. No path to that product was calculated. This case's series take this value. Its route or site, before it relaxed: at an OH bonded to two Hf, with the proton of a neighbour, an OH bonded to two Hf. In it O103 is bonded to Hf93, Hf98 and Hf121; O113 is bonded to H118, Hf97, Hf121 and Hf93; Hf121 is bonded to N150, N141, O103, N123, O113 and O108.", "eV": {"r²SCAN+rVV10": -2.88, "HSE06-D3(BJ)": -3.01, "rev-vdW-DF2": -2.4, "RPBE": -0.45, "ωB97M-V": -3.16}, "agreement": "The slab's 4 methods with dispersion agree on the sign, and span 0.76 eV, or 26% of r²SCAN+rVV10's value. RPBE, without dispersion, has the same sign as r²SCAN+rVV10."}, {"quantity": "reaction energy before anything leaves", "definition": "The energy of the path's end less that of the reactants apart.", "eV": {"r²SCAN+rVV10": -2.65, "HSE06-D3(BJ)": -2.68, "rev-vdW-DF2": -2.07, "RPBE": 0.96, "ωB97M-V": -2.9}, "agreement": "The slab's 4 methods with dispersion agree on the sign, and span 0.83 eV, or 31% of r²SCAN+rVV10's value. RPBE, without dispersion, has the opposite sign to r²SCAN+rVV10."}, {"quantity": "desorption energy of what leaves", "definition": "The energy of the products apart less that of the path's end. It includes the surface's relaxation afterwards, and no barrier to it was searched for.", "eV": {"r²SCAN+rVV10": 0.3, "HSE06-D3(BJ)": 0.17, "rev-vdW-DF2": 0.16, "RPBE": -0.92, "ωB97M-V": 0.31}, "agreement": "The slab's 4 methods with dispersion agree on the sign, and span 0.15 eV, or 50% of r²SCAN+rVV10's value. RPBE, without dispersion, has the opposite sign to r²SCAN+rVV10.", "zero_point_term_to_add_eV": {"r²SCAN+rVV10": -0.09}}], "notes": ["In the potential, 5 of the 31 paths that were found reached the product with no saddle.", "No rate is given, since the barrier or the vibrations that were calculated don't support one."], "states": {"about": "All of these are r²SCAN+rVV10's, unless a key names another method. An atom's number is its place in the cell, and a bonded neighbour is any atom within about 1.3 times the sum of the covalent radii, which at a saddle can be a mere contact. Energies count from the surface before the step, with any arriving gas far away. An imaginary wavenumber is from DFT's curvature along a direction that the optimiser's model gave, so its size is a lower limit. Stiff vibrations are the harmonic ones above 1300 cm⁻¹, of the atoms around the reacting bonds alone. A slab's gap and edges are those of the whole thin slab at its k-points, surface states and underside included, so they aren't the material's own. Where a molecule has no bound empty level, its LUMO is a state of its box. The dipole is the whole cell's, and is positive where its positive end is on top.", "in_order": [{"state": "the surface before the step", "is": "a minimum", "lengths_Å": {"O104–H112": 0.98}, "stiff_vibrations_per_cm": [3484], "bonded_neighbours_Å": {"O104": "H112 0.98, Hf100 2.15, Hf96 2.18", "O106": "Hf99 1.96, Hf94 2.01", "H112": "O104 0.98"}, "bader_charges_e": {"O104": -1.33, "O106": -1.28, "H112": 0.62}, "gap_eV": {"r²SCAN+rVV10": 4.83, "HSE06-D3(BJ)": 5.98}, "band_edges_from_the_vacuum_eV": {"r²SCAN+rVV10": {"highest_filled": -7.09, "lowest_empty": -2.26}, "HSE06-D3(BJ)": {"highest_filled": -7.83, "lowest_empty": -1.85}}, "dipole_e_Å": -0.01}, {"state": "the arriving gas", "is": "a molecule of HfC₈H₂₄N₄", "lengths_Å": {"Hf121–N123": 2.03}, "bonded_neighbours_Å": {"Hf121": "N123 2.03, N141 2.03, N150 2.04, N132 2.04", "N123": "C124 1.44, C122 1.45, Hf121 2.03"}, "bader_charges_e": {"Hf121": 2.4, "N123": -1.27}, "homo_lumo_gap_eV": {"r²SCAN+rVV10": 4.44, "HSE06-D3(BJ)": 4.79}}, {"state": "the adsorbed complex", "is": "a minimum off the path, the lowest that was found with the gas whole, which may lie at another site", "energy_eV": -2.41, "lengths_Å": {"Hf121–N123": 2.06, "Hf121–O108": 2.16, "N132–Hf97": 2.36}, "bonded_neighbours_Å": {"Hf97": "O91 2.03, O102 2.09, O108 2.10, O85 2.12, O113 2.24, O84 2.28, N132 2.36", "O108": "Hf95 2.10, Hf97 2.10, Hf121 2.16", "Hf121": "N150 2.04, N123 2.06, N132 2.29, N141 2.35, O108 2.16, O113 2.39", "N123": "C124 1.45, C122 1.45, Hf121 2.06", "N132": "C133 1.47, C131 1.47, Hf121 2.29, Hf97 2.36"}, "bader_charges_e": {"Hf97": 2.7, "O108": -1.35, "Hf121": 2.54, "N123": -1.25, "N132": -1.25, "sum over the atoms from the gas": 0.12}, "gap_eV": {"r²SCAN+rVV10": 3.23, "HSE06-D3(BJ)": 4.23}, "dipole_e_Å": 0.34, "other_bonds_since_the_reactants": "Hf97–N132, Hf98–N141, O108–Hf121 and O113–Hf121 formed"}, {"state": "the path's start", "is": "a minimum", "energy_eV": -2.32, "lengths_Å": {"H112–N123": 1.66, "Hf121–O106": 2.18, "O104–H112": 1.03, "Hf121–N123": 2.12}, "bonded_neighbours_Å": {"O104": "H112 1.03, Hf96 2.11, Hf100 2.12", "O106": "Hf99 2.05, Hf94 2.06, Hf121 2.18", "H112": "O104 1.03", "Hf121": "N132 2.09, N150 2.11, N123 2.12, N141 2.22, O106 2.18, O115 2.56", "N123": "C122 1.45, C124 1.46, Hf121 2.12"}, "bader_charges_e": {"O104": -1.33, "O106": -1.34, "H112": 0.59, "Hf121": 2.53, "N123": -1.25, "sum over the atoms from the gas": 0.11}, "gap_eV": {"r²SCAN+rVV10": 2.8, "HSE06-D3(BJ)": 3.76}, "dipole_e_Å": 0.21, "other_bonds_since_the_reactants": "Hf99–N141 and O115–Hf121 formed"}, {"state": "the saddle", "is": "a saddle", "energy_eV": -2.31, "lengths_Å": {"H112–N123": 1.5, "Hf121–O106": 2.17, "O104–H112": 1.08, "Hf121–N123": 2.16}, "angles_deg": {"O104–H112–N123": 173, "Hf121–N123–H112": 93, "N123–Hf121–O106": 100}, "imaginary_wavenumber_per_cm": 53, "bonded_neighbours_Å": {"O104": "H112 1.08, Hf96 2.09, Hf100 2.11", "O106": "Hf99 2.06, Hf94 2.07, Hf121 2.17", "H112": "O104 1.08", "Hf121": "N150 2.09, N132 2.09, N123 2.16, N141 2.23, O106 2.17, O115 2.49", "N123": "C122 1.46, C124 1.47, Hf121 2.16"}, "bader_charges_e": {"O104": -1.33, "O106": -1.34, "H112": 0.58, "Hf121": 2.54, "N123": -1.24}, "gap_eV": {"r²SCAN+rVV10": 2.83, "HSE06-D3(BJ)": 3.79}, "dipole_e_Å": 0.23, "other_bonds_since_the_reactants": "Hf99–N141 and O115–Hf121 formed"}, {"state": "the path's end", "is": "a minimum", "energy_eV": -2.65, "lengths_Å": {"H112–N123": 1.05, "Hf121–O106": 2.12, "O104–H112": 1.67, "Hf121–N123": 2.34}, "bonded_neighbours_Å": {"O104": "Hf96 1.99, Hf100 2.03", "O106": "Hf99 2.07, Hf94 2.09, Hf121 2.12", "H112": "N123 1.05", "Hf121": "N150 2.08, N132 2.09, N141 2.20, N123 2.34, O106 2.12, O115 2.36", "N123": "H112 1.05, C122 1.48, C124 1.48, Hf121 2.34"}, "bader_charges_e": {"O104": -1.32, "O106": -1.33, "H112": 0.47, "Hf121": 2.54, "N123": -1.19}, "gap_eV": {"r²SCAN+rVV10": 3.27, "HSE06-D3(BJ)": 4.26}, "dipole_e_Å": 0.51, "other_bonds_since_the_reactants": "Hf99–N141 and O115–Hf121 formed"}, {"state": "the surface after the step", "is": "a minimum", "lengths_Å": {"Hf121–O106": 2.13}, "bonded_neighbours_Å": {"O104": "Hf100 2.13, Hf121 2.15, Hf96 2.15", "O106": "Hf94 2.04, Hf99 2.05, Hf121 2.13", "Hf121": "N132 2.07, N150 2.07, N141 2.31, O106 2.13, O104 2.15, O115 2.23"}, "bader_charges_e": {"O104": -1.37, "O106": -1.32, "Hf121": 2.57}, "gap_eV": {"r²SCAN+rVV10": 3.07, "HSE06-D3(BJ)": 4.05}, "band_edges_from_the_vacuum_eV": {"r²SCAN+rVV10": {"highest_filled": -4.99, "lowest_empty": -1.92}, "HSE06-D3(BJ)": {"highest_filled": -5.59, "lowest_empty": -1.54}}, "dipole_e_Å": 0.2, "other_bonds_since_the_reactants": "Hf99–N141, O104–Hf121 and O115–Hf121 formed"}, {"state": "the leaving gas", "is": "a molecule of C₂H₇N", "lengths_Å": {"H112–N123": 1.01}, "bonded_neighbours_Å": {"H112": "N123 1.01", "N123": "H112 1.01, C122 1.45, C124 1.45"}, "bader_charges_e": {"H112": 0.34, "N123": -1.03}, "homo_lumo_gap_eV": {"r²SCAN+rVV10": 5.15, "HSE06-D3(BJ)": 5.61}}]}, "structures": {"about": "Positions in Å of the reacting groups and the atoms that hold them, with the vacuum along +z. The slab is periodic in its plane, so two bonded atoms may be printed a cell apart. The minima and saddles are r²SCAN+rVV10's.", "the path's start": "Hf94 1.66 7.95 15.50; Hf96 1.65 2.81 15.55; Hf99 3.79 5.47 15.96; Hf100 -1.34 5.39 15.75; O104 0.38 4.30 16.32; O106 2.23 6.48 16.83; H112 0.56 4.48 17.31; O115 2.81 3.93 17.20; Hf121 2.36 5.79 18.90; C122 0.63 3.07 19.11; N123 0.67 4.52 18.97; C124 -0.56 5.09 19.54; H125 0.40 2.77 20.14; H126 -0.15 2.61 18.48; H127 1.58 2.62 18.83; H128 -1.45 4.74 19.01; H129 -0.55 6.18 19.49; H130 -0.67 4.81 20.60; C131 4.09 5.83 21.64; N132 2.97 5.35 20.85; C133 2.12 4.60 21.77; H134 3.73 6.43 22.49; H135 4.68 5.00 22.06; H136 4.77 6.45 21.07; H137 1.23 4.22 21.28; H138 1.80 5.24 22.61; H139 2.66 3.75 22.21; C140 5.35 4.80 18.82; N141 4.48 5.81 18.20; C142 5.02 7.15 18.47; H143 5.35 4.86 19.90; H144 6.39 4.91 18.48; H145 5.03 3.79 18.55; H146 4.64 7.88 17.76; H147 4.78 7.52 19.48; H148 6.12 7.14 18.40; C149 2.19 8.42 20.62; N150 1.78 7.76 19.39; C151 0.52 8.31 18.97; H152 3.19 8.12 20.92; H153 2.20 9.52 20.48; H154 1.51 8.21 21.46; H155 0.16 7.82 18.06; H156 -0.27 8.19 19.74; H157 0.58 9.39 18.76", "the saddle": "Hf94 1.66 7.95 15.50; Hf96 1.64 2.82 15.56; Hf99 3.80 5.47 15.95; Hf100 -1.33 5.37 15.75; O104 0.37 4.28 16.34; O106 2.24 6.48 16.84; H112 0.51 4.42 17.41; O115 2.82 3.94 17.21; Hf121 2.37 5.74 18.87; C122 0.65 3.03 19.16; N123 0.62 4.47 18.90; C124 -0.63 5.03 19.43; H125 0.45 2.81 20.21; H126 -0.12 2.50 18.58; H127 1.61 2.60 18.89; H128 -1.49 4.42 19.15; H129 -0.81 6.03 19.04; H130 -0.61 5.11 20.53; C131 4.16 5.72 21.60; N132 3.01 5.31 20.81; C133 2.06 4.72 21.74; H134 3.83 6.34 22.46; H135 4.68 4.85 22.04; H136 4.88 6.30 21.04; H137 1.15 4.41 21.25; H138 1.79 5.43 22.54; H139 2.48 3.83 22.24; C140 5.37 4.77 18.77; N141 4.49 5.80 18.18; C142 5.02 7.14 18.49; H143 5.35 4.78 19.86; H144 6.41 4.93 18.46; H145 5.08 3.77 18.45; H146 4.65 7.87 17.78; H147 4.74 7.50 19.50; H148 6.11 7.14 18.45; C149 2.00 8.27 20.71; N150 1.67 7.62 19.45; C151 0.46 8.22 18.93; H152 2.95 7.92 21.10; H153 2.08 9.36 20.57; H154 1.23 8.10 21.48; H155 0.18 7.75 17.98; H156 -0.39 8.09 19.62; H157 0.56 9.29 18.75", "the path's end": "Hf94 1.66 7.96 15.51; Hf96 1.58 2.87 15.56; Hf99 3.81 5.47 15.94; Hf100 -1.28 5.34 15.75; O104 0.36 4.28 16.28; O106 2.26 6.49 16.87; H112 0.44 4.20 17.94; O115 2.81 3.97 17.27; Hf121 2.40 5.69 18.83; C122 0.79 2.88 19.45; N123 0.56 4.26 18.98; C124 -0.72 4.78 19.51; H125 0.92 2.86 20.53; H126 -0.07 2.24 19.20; H127 1.68 2.46 18.97; H128 -1.50 4.02 19.47; H129 -1.06 5.62 18.90; H130 -0.61 5.13 20.54; C131 4.28 5.73 21.57; N132 3.11 5.39 20.78; C133 2.06 5.05 21.73; H134 4.02 6.46 22.35; H135 4.69 4.85 22.09; H136 5.08 6.17 20.97; H137 1.11 4.89 21.24; H138 1.91 5.85 22.47; H139 2.31 4.14 22.29; C140 5.40 4.77 18.74; N141 4.50 5.81 18.20; C142 5.02 7.16 18.51; H143 5.36 4.69 19.82; H144 6.44 4.97 18.45; H145 5.14 3.79 18.34; H146 4.65 7.88 17.79; H147 4.72 7.52 19.51; H148 6.11 7.17 18.48; C149 1.70 8.16 20.71; N150 1.45 7.42 19.49; C151 0.26 7.95 18.87; H152 2.61 7.81 21.21; H153 1.83 9.24 20.51; H154 0.87 8.08 21.42; H155 0.06 7.44 17.92; H156 -0.63 7.82 19.51; H157 0.34 9.02 18.65"}, "notes_on_the_results": {"doubts": ["Another proposed path, which might be lower, came to nothing in DFT. It reacted in another way first.", "One of the potential's lowest adsorbed complexes reacted as DFT relaxed it, by this step or another, so there may be a way with no barrier, or a deeper well before the saddle.", "In the saddle the molecule comes within 2.4 Å of its periodic image, so the values are those of a crowded layer.", "This path's product lies 0.5 eV above the lowest that was found in r²SCAN+rVV10, so the rise to it is this path's alone, and the step's may be far lower."]}, "run_times": ["search for the step's paths with the learned potential PET-MAD and D3(BJ) (157 atoms): 4,845 s on 16 vCPUs (Intel Xeon).", "first guesses at the step's saddles with the learned potential PET-MAD and D3(BJ) (157 atoms): 524 s on 16 vCPUs (Intel Xeon).", "searches for saddles and their ends with a learned potential, and not DFT, 3 runs (157 atoms): 30 to 307 s each on one shared H100.", "turning groups about their bonds, with no energies: 3 s on 4 vCPUs (AMD EPYC).", "relaxations with a learned potential, and not DFT, 2 runs (147 to 157 atoms): 47 to 73 s each on one shared H100.", "checks of the proposed structures with the learned potential PET-MAD and D3(BJ), 2 runs (157 atoms): 178 to 522 s each on 8 vCPUs (AMD EPYC).", "r²SCAN+rVV10 relaxation in our DFT code, with the learned potential PET-MAD choosing the steps, 10 runs (120 to 157 atoms): 52 to 416 s each on 16 vCPUs (AMD EPYC).", "r²SCAN+rVV10 single point in our DFT code, with a search for lower electronic states, 13 runs (120 to 157 atoms): 115 to 194 s each on 16 vCPUs (AMD EPYC).", "r²SCAN+rVV10 relaxation of a molecule in our DFT code, with the learned potential PET-MAD choosing the steps (37 atoms): 97 s on 16 vCPUs (AMD EPYC).", "r²SCAN+rVV10 single point of a molecule in our DFT code, with a search for lower electronic states (37 atoms): 53 s on 16 vCPUs (AMD EPYC).", "r²SCAN+rVV10 search for saddles and their ends in our DFT code, with the learned potential PET-MAD choosing the steps (157 atoms): 4,439 s on 16 vCPUs (AMD EPYC).", "search for the lowest product with the learned potential PET-MAD and D3(BJ) (157 atoms): 1,006 s on 16 vCPUs (Intel Xeon).", "relaxations with the learned potential PET-MAD and D3(BJ) (147 atoms): 399 s on 16 vCPUs (AMD EPYC).", "r²SCAN+rVV10 relaxation of a molecule in our DFT code, with the learned potential PET-MAD choosing the steps, 2 runs (10 atoms): 17 to 49 s each on 8 vCPUs (AMD EPYC).", "r²SCAN+rVV10 single point of a molecule in our DFT code, with a search for lower electronic states, 2 runs (10 atoms): 19 to 30 s each on 8 vCPUs (AMD EPYC).", "rev-vdW-DF2 single point in our DFT code, with a search for lower electronic states, 2 runs (120 to 147 atoms): 69 to 85 s each on 16 vCPUs (AMD EPYC).", "RPBE single point in our DFT code, with a search for lower electronic states, 2 runs (120 to 147 atoms): 59 to 81 s each on 16 vCPUs (AMD EPYC).", "HSE06-D3(BJ) single point in our DFT code, with a search for lower electronic states, 2 runs (120 to 147 atoms): 19 to 20 s each on one H200.", "ωB97M-V single point in our DFT code, with a search for lower electronic states, 2 runs (120 to 147 atoms): 41 to 53 s each on one H200.", "rev-vdW-DF2 single point of a molecule in our DFT code, with a search for lower electronic states (37 atoms): 39 s on 16 vCPUs (AMD EPYC).", "RPBE single point of a molecule in our DFT code, with a search for lower electronic states (37 atoms): 22 s on 16 vCPUs (AMD EPYC).", "HSE06-D3(BJ) single point of a molecule in our DFT code, with a search for lower electronic states (37 atoms): 14 s on one H200.", "ωB97M-V single point of a molecule in our DFT code, with a search for lower electronic states (37 atoms): 29 s on one H200.", "rev-vdW-DF2 single point of a molecule in our DFT code, with a search for lower electronic states (10 atoms): 17 s on 8 vCPUs (AMD EPYC).", "RPBE single point of a molecule in our DFT code, with a search for lower electronic states (10 atoms): 12 s on 8 vCPUs (AMD EPYC).", "HSE06-D3(BJ) single point of a molecule in our DFT code, with a search for lower electronic states (10 atoms): 20 s on 8 vCPUs (AMD EPYC).", "ωB97M-V single point of a molecule in our DFT code, with a search for lower electronic states (10 atoms): 58 s on 8 vCPUs (AMD EPYC).", "rev-vdW-DF2 single points on 5 structures in our DFT code, with a search for lower electronic states (157 atoms): 285 s on 16 vCPUs (AMD EPYC).", "RPBE single points on 5 structures in our DFT code, with a search for lower electronic states (157 atoms): 405 s on 16 vCPUs (Intel Xeon).", "HSE06-D3(BJ) single points on 5 structures in our DFT code, with a search for lower electronic states (157 atoms): 124 s on one H100.", "ωB97M-V single points on 5 structures in our DFT code, with a search for lower electronic states (157 atoms): 244 s on one H100.", "r²SCAN+rVV10 force constants by finite differences in our DFT code, 7 runs (37 to 157 atoms): 541 to 2,058 s each on 16 vCPUs (AMD EPYC, Intel Xeon).", "r²SCAN+rVV10 force constants by finite differences in our DFT code (10 atoms): 155 s on 8 vCPUs (AMD EPYC)."]}